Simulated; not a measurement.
{"title": "Ge in place of Si, by its depth in H-covered Si(001)-2×1, strained by +1.5% in its plane", "sort": "surface segregation", "process": "epitaxy on Si from the vapour, or its doping, pretreatment or contamination", "equation": "Ge (deep) + Si (shallow) → Ge (shallow) + Si (deep)", "surface": "H-covered Si(001)-2×1, strained by +1.5% in its plane: rows of dimers, eight to a cell. Each dangling bond bears H.", "series": [{"series": "surface segregation, as the strain changes (dopant: Ge; crystal: Si; face: (001)-2×1; cover: H)", "what_changes": "the strain", "here": "strained by +1.5% in its plane"}, {"series": "surface segregation, as the cover changes (dopant: Ge; crystal: Si; face: (001)-2×1; strain: strained by +1.5% in its plane)", "what_changes": "the cover", "here": "H"}, {"series": "surface segregation, as the dopant changes (crystal: Si; face: (001)-2×1; cover: H; strain: strained by +1.5% in its plane)", "what_changes": "the dopant", "here": "Ge"}], "method": {"slab": "The slab has 14 atomic layers, and was built, before its strain, at the bulk's r²SCAN+rVV10 lattice constants. Its lowest two layers are held, as is the underside's ending of H. The top's reconstruction and cover were chosen, and weren't tested against others. The dopant was relaxed from the lattice's sites. No other form, such as an interstitial, was searched for. For this record DFT relaxed all but the 64 held atoms of the slab's 272 (GeSi₂₂₃H₄₈), in a periodic cell of 15.61 by 15.61 Å at 90° (2.44 nm²) that is 32.5 Å high.", "dft": "Plane-wave PAW DFT in our DFT code, with a cutoff of 510 eV (around which the plane waves fade out), the single k-point (0.25, 0.25), Gaussian smearing of 0.02 eV and a dipole correction. Structures were converged on r²SCAN+rVV10's own forces, to 0.03 eV/Å unless a doubt says otherwise, by our optimiser, in which a learned potential only chooses the next point. Each energy is then a single point with a search for lower electronic states, magnetic ones included. The values in HSE06-D3(BJ), rev-vdW-DF2, RPBE and ωB97M-V are such single points on r²SCAN+rVV10's structures, and not those methods' own minima or saddles. RPBE has no dispersion term, so can put a state that dispersion binds, as it does a large adsorbed molecule, far too high.", "search": "Each slab was relaxed by DFT from the built lattice, with no search for rebuilt forms, so a lower form may exist."}, "known_errors": ["This sort of step missed our check against measurements. Against 6 measured segregation enthalpies on Si(001) and Ge(001), r²SCAN+rVV10 was off by 0.29 eV on average (53% of their mean size), and too low in 4. On the same structures the error was 0.30 eV (53%) in HSE06-D3(BJ), 0.26 eV (47%) in rev-vdW-DF2, 0.28 eV (51%) in RPBE. Of 9 differences over 0.3 eV between those cases, r²SCAN+rVV10 had the right sign in 8, and was off by 0.39 eV (72%) on average. The references are all one laboratory's, from growth that may not have reached equilibrium, and no compound was checked.", "On our structures, mostly of non-metals, VASP's single points repeated 133 of r²SCAN+rVV10's barriers to 0.008 eV on average (1% of their mean size), and 159 reaction energies to 0.012 eV (1%). A finer k-mesh moved such values by under 0.01 eV on average (under 1%), and by 0.17 eV at most.", "Segregation energies can depend more on the k-mesh than that average, where the dopant gives a carrier. A dopant can also give its carrier to the surface's own states, and its energy then needn't have levelled off by the deep reference's layer.", "Energies are electronic ones, extrapolated to no smearing, with no zero-point, thermal or entropy terms and no spin–orbit coupling. They hold for this slab and coverage, and the slab's size wasn't varied for this case."], "values": [{"quantity": "segregation energy to the top atomic layer", "definition": "The neutral slab's energy with the Ge atom there, less that with it in the ninth atomic layer, so it's negative where the shallower site is favoured. There is one Ge atom to 244 Å² of the face, so neither state is the dilute bulk's. In a covered site the Ge atom starts bonded to that site's H.", "eV": {"r²SCAN+rVV10": 0.1, "HSE06-D3(BJ)": 0.09, "rev-vdW-DF2": 0.09, "RPBE": 0.08, "ωB97M-V": 0.12}, "agreement": "The slab's 4 methods with dispersion agree on the sign, and span 0.03 eV. RPBE, without dispersion, has the same sign as r²SCAN+rVV10."}, {"quantity": "segregation energy to the second atomic layer", "definition": "As for the value before, at this site.", "eV": {"r²SCAN+rVV10": -0.02, "HSE06-D3(BJ)": -0.02, "rev-vdW-DF2": -0.03, "RPBE": -0.02, "ωB97M-V": -0.02}, "agreement": "The slab's 4 methods with dispersion agree on the sign, and span 0.01 eV."}, {"quantity": "segregation energy to the third atomic layer (between the dimer rows)", "definition": "As for the value before, at this site.", "eV": {"r²SCAN+rVV10": -0.04, "HSE06-D3(BJ)": -0.04, "rev-vdW-DF2": -0.05, "RPBE": -0.05, "ωB97M-V": -0.04}, "agreement": "The slab's 4 methods with dispersion agree on the sign, and span 0.01 eV. RPBE, without dispersion, has the same sign as r²SCAN+rVV10."}, {"quantity": "segregation energy to the third atomic layer (under a dimer row)", "definition": "As for the value before, at this site.", "eV": {"r²SCAN+rVV10": 0.03, "HSE06-D3(BJ)": 0.04, "rev-vdW-DF2": 0.03, "RPBE": 0.04, "ωB97M-V": 0.04}, "agreement": "The slab's 4 methods with dispersion agree on the sign, and span 0.01 eV."}, {"quantity": "segregation energy to the fourth atomic layer (between the dimer rows)", "definition": "As for the value before, at this site.", "eV": {"r²SCAN+rVV10": -0.04, "HSE06-D3(BJ)": -0.04, "rev-vdW-DF2": -0.04, "RPBE": -0.04, "ωB97M-V": -0.04}, "agreement": "The slab's 4 methods with dispersion agree on the sign, and span 0.00 eV. RPBE, without dispersion, has the same sign as r²SCAN+rVV10."}, {"quantity": "segregation energy to the fourth atomic layer (under a dimer row)", "definition": "As for the value before, at this site.", "eV": {"r²SCAN+rVV10": 0.04, "HSE06-D3(BJ)": 0.04, "rev-vdW-DF2": 0.04, "RPBE": 0.04, "ωB97M-V": 0.03}, "agreement": "The slab's 4 methods with dispersion agree on the sign, and span 0.01 eV. RPBE, without dispersion, has the same sign as r²SCAN+rVV10."}, {"quantity": "segregation energy to the sixth atomic layer", "definition": "As for the value before, at this site.", "eV": {"r²SCAN+rVV10": 0.0, "HSE06-D3(BJ)": 0.0, "rev-vdW-DF2": 0.0, "RPBE": 0.0, "ωB97M-V": 0.0}, "agreement": "The slab's 4 methods with dispersion span 0.00 eV."}], "states": {"about": "All of these are r²SCAN+rVV10's, unless a key names another method. An atom's number is its place in the cell, and a bonded neighbour is any atom within about 1.3 times the sum of the covalent radii, which at a saddle can be a mere contact. Bader's charges are left out where their basins were doubtful, and on a slab with covalent bonds between like atoms, where their signs can mislead. Löwdin's are on another scale, and are too positive by the electrons that their orbitals miss, as their mean shows. A slab's gap and edges are those of the whole thin slab at its k-points, surface states and underside included, so they aren't the material's own. Those points omit Γ, so they can overstate even the slab's gap, and serve only to compare states. The dipole is the whole cell's, and is positive where its positive end is on top.", "each": [{"state": "Ge in the top atomic layer", "formula": "GeSi₂₂₃H₄₈", "forms_relaxed_by_dft": 1, "bonded_neighbours_Å": {"Ge11": "H271 1.54, Si27 2.41, Si23 2.41, Si12 2.45"}, "loewdin_charges_e": {"Ge11": 0.03, "mean of all atoms": 0.04}, "gap_eV": {"r²SCAN+rVV10": 1.28, "HSE06-D3(BJ)": 1.7}, "band_edges_from_the_vacuum_eV": {"r²SCAN+rVV10": {"highest_filled": -5.0, "lowest_empty": -3.73}, "HSE06-D3(BJ)": {"highest_filled": -5.22, "lowest_empty": -3.52}}, "dipole_e_Å": 0.18, "positions_Å": "Ge11 8.54 7.80 24.32; Si12 10.99 7.80 24.29; Si23 7.92 5.83 23.08; Si27 7.92 9.78 23.08; H271 8.01 7.80 25.76"}, {"state": "Ge in the second atomic layer", "formula": "GeSi₂₂₃H₄₈", "forms_relaxed_by_dft": 1, "bonded_neighbours_Å": {"Ge23": "Si39 2.41, Si7 2.41, Si11 2.41, Si38 2.43"}, "loewdin_charges_e": {"Ge23": -0.09, "mean of all atoms": 0.04}, "gap_eV": {"r²SCAN+rVV10": 1.28, "HSE06-D3(BJ)": 1.7}, "band_edges_from_the_vacuum_eV": {"r²SCAN+rVV10": {"highest_filled": -5.0, "lowest_empty": -3.73}, "HSE06-D3(BJ)": {"highest_filled": -5.22, "lowest_empty": -3.52}}, "dipole_e_Å": 0.18, "positions_Å": "Si7 8.56 3.87 24.31; Si11 8.56 7.84 24.31; Ge23 7.91 5.85 23.11; Si38 5.82 5.85 21.87; Si39 9.77 5.85 21.59"}, {"state": "Ge in the third atomic layer (between the dimer rows)", "formula": "GeSi₂₂₃H₄₈", "forms_relaxed_by_dft": 1, "bonded_neighbours_Å": {"Ge38": "Si58 2.43, Si54 2.43, Si23 2.43, Si22 2.43"}, "loewdin_charges_e": {"Ge38": -0.06, "mean of all atoms": 0.04}, "gap_eV": {"r²SCAN+rVV10": 1.27, "HSE06-D3(BJ)": 1.7}, "band_edges_from_the_vacuum_eV": {"r²SCAN+rVV10": {"highest_filled": -5.0, "lowest_empty": -3.73}, "HSE06-D3(BJ)": {"highest_filled": -5.22, "lowest_empty": -3.52}}, "dipole_e_Å": 0.18, "positions_Å": "Si22 3.75 5.85 23.12; Si23 7.96 5.85 23.12; Ge38 5.85 5.85 21.90; Si54 5.85 3.88 20.48; Si58 5.85 7.83 20.48"}, {"state": "Ge in the third atomic layer (under a dimer row)", "formula": "GeSi₂₂₃H₄₈", "forms_relaxed_by_dft": 1, "bonded_neighbours_Å": {"Ge39": "Si59 2.38, Si55 2.38, Si23 2.40, Si24 2.40"}, "loewdin_charges_e": {"Ge39": -0.08, "mean of all atoms": 0.04}, "gap_eV": {"r²SCAN+rVV10": 1.28, "HSE06-D3(BJ)": 1.71}, "band_edges_from_the_vacuum_eV": {"r²SCAN+rVV10": {"highest_filled": -5.01, "lowest_empty": -3.73}, "HSE06-D3(BJ)": {"highest_filled": -5.23, "lowest_empty": -3.52}}, "dipole_e_Å": 0.18, "positions_Å": "Si23 7.90 5.85 23.12; Si24 11.60 5.85 23.12; Ge39 9.75 5.85 21.59; Si55 9.75 3.87 20.27; Si59 9.75 7.83 20.27"}, {"state": "Ge in the fourth atomic layer (between the dimer rows)", "formula": "GeSi₂₂₃H₄₈", "forms_relaxed_by_dft": 1, "bonded_neighbours_Å": {"Ge58": "Si74 2.42, Si75 2.42, Si38 2.43, Si42 2.43"}, "loewdin_charges_e": {"Ge58": -0.07, "mean of all atoms": 0.04}, "gap_eV": {"r²SCAN+rVV10": 1.28, "HSE06-D3(BJ)": 1.71}, "band_edges_from_the_vacuum_eV": {"r²SCAN+rVV10": {"highest_filled": -5.0, "lowest_empty": -3.72}, "HSE06-D3(BJ)": {"highest_filled": -5.22, "lowest_empty": -3.52}}, "dipole_e_Å": 0.18, "positions_Å": "Si38 5.85 5.82 21.91; Si42 5.85 9.78 21.91; Ge58 5.85 7.80 20.50; Si74 3.92 7.80 19.03; Si75 7.78 7.80 19.03"}, {"state": "Ge in the fourth atomic layer (under a dimer row)", "formula": "GeSi₂₂₃H₄₈", "forms_relaxed_by_dft": 1, "bonded_neighbours_Å": {"Ge59": "Si39 2.38, Si43 2.38, Si75 2.39, Si76 2.39"}, "loewdin_charges_e": {"Ge59": -0.09, "mean of all atoms": 0.04}, "gap_eV": {"r²SCAN+rVV10": 1.28, "HSE06-D3(BJ)": 1.71}, "band_edges_from_the_vacuum_eV": {"r²SCAN+rVV10": {"highest_filled": -5.0, "lowest_empty": -3.72}, "HSE06-D3(BJ)": {"highest_filled": -5.22, "lowest_empty": -3.51}}, "dipole_e_Å": 0.18, "positions_Å": "Si39 9.75 5.82 21.61; Si43 9.75 9.78 21.61; Ge59 9.75 7.80 20.29; Si75 7.72 7.80 19.03; Si76 11.78 7.80 19.03"}, {"state": "Ge in the sixth atomic layer", "formula": "GeSi₂₂₃H₄₈", "forms_relaxed_by_dft": 1, "bonded_neighbours_Å": {"Ge87": "Si102 2.39, Si75 2.40, Si71 2.40, Si103 2.41"}, "loewdin_charges_e": {"Ge87": -0.08, "mean of all atoms": 0.04}, "gap_eV": {"r²SCAN+rVV10": 1.28, "HSE06-D3(BJ)": 1.71}, "band_edges_from_the_vacuum_eV": {"r²SCAN+rVV10": {"highest_filled": -5.0, "lowest_empty": -3.72}, "HSE06-D3(BJ)": {"highest_filled": -5.22, "lowest_empty": -3.52}}, "dipole_e_Å": 0.18, "positions_Å": "Si71 7.75 3.87 19.07; Si75 7.75 7.83 19.07; Ge87 7.77 5.85 17.71; Si102 5.82 5.85 16.31; Si103 9.78 5.85 16.38"}, {"state": "Ge in the ninth atomic layer", "formula": "GeSi₂₂₃H₄₈", "forms_relaxed_by_dft": 1, "bonded_neighbours_Å": {"Ge139": "Si122 2.40, Si151 2.40, Si155 2.40, Si123 2.41"}, "loewdin_charges_e": {"Ge139": -0.08, "mean of all atoms": 0.04}, "gap_eV": {"r²SCAN+rVV10": 1.28, "HSE06-D3(BJ)": 1.71}, "band_edges_from_the_vacuum_eV": {"r²SCAN+rVV10": {"highest_filled": -5.0, "lowest_empty": -3.72}, "HSE06-D3(BJ)": {"highest_filled": -5.22, "lowest_empty": -3.52}}, "dipole_e_Å": 0.18, "positions_Å": "Si122 5.82 7.80 15.02; Si123 9.78 7.80 15.06; Ge139 7.81 7.80 13.68; Si151 7.81 5.83 12.31; Si155 7.81 9.78 12.31"}]}, "run_times": ["r²SCAN+rVV10 relaxation in our DFT code, with the learned potential PET-MAD choosing the steps, 8 runs (272 atoms): 237 to 634 s each on 16 vCPUs (AMD EPYC, Intel Xeon).", "r²SCAN+rVV10 single point in our DFT code, with a search for lower electronic states, 8 runs (272 atoms): 194 to 634 s each on 16 vCPUs (AMD EPYC, Intel Xeon).", "rev-vdW-DF2 single point in our DFT code, with a search for lower electronic states, 8 runs (272 atoms): 132 to 938 s each on 16 vCPUs (AMD EPYC, Intel Xeon).", "RPBE single point in our DFT code, with a search for lower electronic states, 8 runs (272 atoms): 127 to 733 s each on 16 vCPUs (AMD EPYC, Intel Xeon).", "a run of our DFT code that needed more memory, 16 runs (272 atoms): 377 to 2,381 s each on 16 vCPUs (AMD EPYC, Intel Xeon).", "HSE06-D3(BJ) single point in our DFT code, with a search for lower electronic states, 8 runs (272 atoms): 36 to 41 s each on one H100.", "ωB97M-V single point in our DFT code, with a search for lower electronic states, 8 runs (272 atoms): 141 to 157 s each on one H100."]}